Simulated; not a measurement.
{"formula": "LaZnAsO", "space_group": "P4/nmm", "property": "elastic stiffness", "method": {"name": "r²SCAN, from the stresses under strains of about 1% with the atoms relaxed, at 0 K", "program": "dft", "known_error": "In our tests of r²SCAN on semiconductors and insulators without moments, the bulk modulus was typically 6% from the measured one (167 crystals), and the shear modulus 4%, mostly too high (57)."}, "notes": ["The constants are the independent ones, in Voigt's notation, with x along a and y in the plane of a and b.", "The first three moduli are a polycrystal's, as Hill's means of Reuss's and Voigt's bounds, and they give the sound speeds and the Debye temperature. The hydrostatic bulk modulus is a single crystal's, in the limit of zero pressure. The minimum conductivity is Cahill's estimate of what vibrations alone would carry in the same solid fully disordered, at high temperature, and isn't the crystal's.", "An elastically stable crystal can still have unstable vibrations."], "values": {"bulk_modulus_GPa": 75.2, "shear_modulus_GPa": 41.8, "young_modulus_GPa": 106, "poisson_ratio": 0.27, "elastically_stable": true, "elastic_constants_GPa": {"C11": 172, "C12": 37.0, "C13": 44.2, "C33": 99.8, "C44": 33.1, "C66": 45.4}, "density_g_per_cm3": 6.43, "hydrostatic_bulk_modulus_GPa": 73.2, "bulk_modulus_bounds_GPa": [73.2, 77.2], "shear_modulus_bounds_GPa": [40.1, 43.5], "universal_anisotropy_index": 0.48, "bulk_over_shear_modulus": 1.8, "young_moduli_along_x_y_z_GPa": [150, 150, 81.1], "linear_compressibilities_along_x_y_z_per_TPa": [3.28, 3.28, 7.11], "longitudinal_sound_speed_km_per_s": 4.51, "transverse_sound_speed_km_per_s": 2.55, "mean_sound_speed_km_per_s": 2.84, "debye_temperature_K": 316, "minimum_lattice_thermal_conductivity_W_per_m_K": 0.75}, "structure": {"origin_choice": 2, "cell": {"a": 4.09, "c": 9.109}, "sites": [["La", "2c", 0.25, 0.25, 0.3662], ["Zn", "2a", 0.75, 0.25, 0], ["As", "2c", 0.25, 0.25, 0.8314], ["O", "2b", 0.75, 0.25, 0.5]], "relaxed_in": "r²SCAN", "starting_structure": "a calculated one from the Materials Project"}, "ground_state": {"method": "r²SCAN", "program": "dft", "energy_above_hull_meV_per_atom": 0, "magnetic_order": "none"}, "notes_on_the_results": {"notes": ["The remaining notes are on the crystal's structure and ground state.", "At its size, the gap in r²SCAN is typically 20 to 40% too narrow, by our tests, and can be under half the real one."]}, "run_times": {"this_property": ["r²SCAN relaxation in a fixed cell for the elastic constants, 5 runs (8 atoms, 384 k-points): from 21 s (3 steps) to 70 s (4 steps) on 4 vCPUs, summing to 3.4 min."]}}